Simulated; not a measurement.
{"material": "amorphous As₁₃Ge₁₀Te₇₇", "family": "infrared chalcogenide glasses", "design": {"base": "Te", "second": "As", "second_percent": 13, "third": "Ge", "third_percent": 10, "fourth": null, "fourth_percent": 0}, "nominal_atomic_percent": {"As": 13.0, "Ge": 10.0, "Te": 77.0}, "method": "One cell of this glass, which learned potentials quenched from the melt and DFT then relaxed. One cell's values scatter about the glass's. The melts were cooled under a load, which was chosen to bring six trial glasses near their measured densities. So fast a quench leaves more disorder than a real glass has, and the composition may really crystallise or unmix. VASP then calculated the cells in r²SCAN+rVV10 at one k-point, without spin. A cell counts as relaxed if no force is over 0.15 eV/Å. A learned potential proposes how the ions follow a strain or a field, and directions in which it slides are pinned. That can leave one cell's modulus a fifth too high. The moduli are Voigt's averages, an upper bound. Neighbours are counted within 0.4 Å of the sum of their covalent radii but not across four-membered rings, and their means are over the atoms. The mean bond length averages each kind of bond's median. The formation energy is from the elements' crystals and molecules, whose runs had their own cutoff and k-meshes, with no correction. The electrons' responses are plain r²SCAN's. The spectrum is of independent electrons on a finer mesh, with the empty bands raised by HSE06's shift. Tauc's line is fitted where α is 100,000 to 400,000 per cm. The index is at 1550 nm, from that spectrum alone. The index leaves out the defects' absorption, below the Tauc gap or under 0.25 eV in r²SCAN. A nearly gapless cell's index can be a fifth from the others'.", "check_against_measurements": {"summary": "Against measurements on chalcogenide films and glasses, this method's mean error, and its root-mean-square error in a change, were: density 3% low and 4% (32 cases, and 1 with no value); Young's modulus 14% low and 20% (32 cases); index 7% high and 11% (18 cases); dielectric constant κ 4% high and 24% (8 cases, and 2 with no value); Tauc gap 22% low and 29% (27 cases). Over amorphous materials of all sorts, they were 1% high and 2% for 50 bond lengths, and 1% high and 13% for 53 coordination numbers. Between like materials the Tauc gap did no better than predicting no change. There were too few cases to judge dielectric constant κ. No formation energy or thermal conductivity was compared.", "properties": {"density": {"bar": "met", "least_change_taken_as_resolved": "10%"}, "Young's modulus": {"bar": "missed, with an error in a change of 20%, against a bar of 13% and 44% for predicting no change", "least_change_taken_as_resolved": "22%"}, "refractive index": {"bar": "missed, with an error in a change of 11%, against a bar of 3.5% and 22% for predicting no change", "least_change_taken_as_resolved": "13%"}, "mean bond length": {"bar": "missed, with an error in a change of 2.7% among films, against a bar of 2% and 22% for predicting no change", "least_change_taken_as_resolved": "4%"}, "mean coordination number": {"bar": "missed, with an error in a change of 13% (15% among films), against a bar of 10% and 69% for predicting no change", "least_change_taken_as_resolved": "17%"}}, "failed": {"Tauc gap, between like materials": "an error in a change of 29%, against a bar of 9% and 24% for predicting no change"}}, "atoms_in_the_cell": {"As": 12, "Ge": 10, "Te": 75}, "density_g_per_cm3": 5.416, "youngs_modulus_gpa": 18.167, "mean_coordination": 2.495, "mean_bond_length_angstrom": 2.717, "formation_energy_ev_per_atom": 0.097, "bulk_modulus_gpa": 14.454, "shear_modulus_gpa": 7.039, "failures": [], "structure_from_the_learned_potential": {"cubic_cell_side_angstrom": 14.869, "positions_angstrom": {"As": [[8.079, 4.835, 10.404], [9.809, 1.097, 0.872], [2.895, 0.21, 9.234], [9.052, 13.682, 1.431], [8.44, 4.44, 14.008], [11.009, 6.379, 12.514], [9.921, 4.206, 11.962], [14.055, 1.867, 9.133], [1.358, 8.61, 11.767], [8.48, 11.911, 4.657], [13.788, 5.263, 10.871], [11.257, 3.098, 5.56]], "Ge": [[10.988, 7.184, 10.165], [0.246, 1.62, 11.345], [3.6, 7.236, 1.937], [9.721, 13.452, 8.139], [11.574, 11.301, 2.197], [3.033, 13.687, 3.575], [9.009, 4.309, 2.794], [0.984, 0.836, 7.777], [7.679, 7.175, 11.13], [0.223, 10.036, 2.351]], "Te": [[0.579, 4.969, 1.31], [13.144, 8.324, 9.235], [7.973, 13.931, 6.302], [13.773, 3.302, 12.779], [10.769, 5.242, 8.377], [3.783, 3.268, 7.554], [6.008, 10.496, 7.657], [4.104, 13.842, 13.813], [0.765, 7.488, 4.993], [6.527, 14.83, 12.561], [6.281, 10.436, 4.857], [3.846, 5.819, 14.463], [6.154, 3.916, 11.926], [9.816, 6.405, 4.131], [1.884, 9.391, 8.597], [12.362, 0.807, 6.157], [9.758, 10.138, 6.156], [5.405, 3.283, 5.293], [6.009, 8.963, 0.209], [0.405, 12.327, 1.091], [6.844, 1.245, 8.863], [12.97, 9.834, 3.851], [6.096, 7.151, 3.097], [3.552, 11.773, 7.236], [11.018, 0.753, 8.766], [9.364, 9.974, 1.82], [3.873, 0.9, 2.229], [4.433, 13.992, 5.719], [12.67, 11.381, 14.699], [12.945, 4.006, 3.766], [6.541, 4.618, 1.942], [6.701, 7.035, 7.247], [11.017, 13.623, 3.211], [13.798, 9.573, 11.838], [1.61, 2.395, 5.769], [12.319, 6.872, 6.767], [3.827, 3.091, 14.374], [6.51, 10.529, 12.793], [1.488, 2.188, 1.102], [5.211, 7.959, 11.22], [0.409, 13.299, 6.966], [10.84, 0.162, 13.511], [2.378, 9.567, 3.781], [4.336, 5.42, 10.378], [14.307, 1.542, 3.658], [14.752, 8.038, 0.648], [0.881, 6.063, 12.357], [11.405, 11.892, 11.132], [4.323, 7.071, 5.912], [5.845, 13.736, 9.96], [14.778, 14.206, 12.513], [9.014, 8.81, 9.692], [6.305, 11.461, 1.782], [2.805, 2.03, 11.098], [0.084, 4.252, 8.702], [11.58, 11.904, 7.186], [3.997, 11.684, 12.101], [2.179, 8.959, 14.276], [10.542, 7.421, 1.625], [7.468, 1.888, 0.04], [9.182, 2.118, 4.165], [13.269, 0.683, 14.748], [2.575, 6.716, 8.145], [2.344, 5.326, 3.433], [8.731, 12.434, 10.332], [8.798, 1.328, 10.83], [3.464, 11.714, 1.801], [10.239, 10.719, 13.362], [1.472, 13.096, 10.275], [6.903, 14.221, 2.897], [8.78, 7.407, 13.525], [7.604, 4.439, 6.461], [14.78, 9.742, 6.635], [0.452, 13.349, 4.137], [10.651, 4.26, 0.716]]}}, "structure_relaxed_by_dft": {"cubic_cell_side_angstrom": 15.085, "positions_angstrom": {"As": [[8.038, 4.927, 10.701], [9.849, 1.24, 0.95], [2.919, 0.187, 9.289], [9.07, 14.005, 1.371], [8.351, 4.606, 14.397], [11.053, 6.244, 12.748], [9.743, 4.174, 12.345], [14.225, 1.95, 9.338], [1.141, 8.284, 12.033], [8.669, 11.711, 4.513], [13.905, 5.316, 10.876], [11.278, 3.153, 5.594]], "Ge": [[11.046, 6.968, 10.35], [0.258, 1.462, 11.501], [3.403, 7.25, 1.978], [9.77, 13.239, 7.935], [11.824, 11.534, 1.974], [2.962, 14.263, 3.703], [8.987, 4.518, 2.941], [0.942, 0.892, 7.954], [7.716, 7.279, 11.436], [0.373, 10.442, 2.21]], "Te": [[0.611, 4.398, 1.604], [13.507, 7.829, 9.701], [8.266, 13.962, 5.894], [14.282, 2.82, 13.511], [10.979, 5.099, 8.46], [3.811, 3.333, 7.725], [6.171, 10.753, 7.697], [5.05, 14.315, 14.289], [0.884, 8.136, 5.125], [7.076, 0.46, 12.679], [6.257, 10.672, 4.714], [3.509, 6.004, 14.596], [5.943, 3.849, 11.89], [9.653, 6.458, 4.578], [2.092, 9.616, 8.867], [12.722, 0.987, 5.853], [9.616, 9.969, 6.237], [5.383, 3.53, 5.395], [6.203, 9.097, 0.357], [0.685, 12.52, 0.68], [7.204, 1.267, 8.549], [13.451, 10.744, 3.828], [6.007, 7.321, 3.077], [3.689, 11.949, 7.253], [11.388, 15.073, 8.867], [9.989, 9.617, 1.694], [3.736, 1.479, 2.634], [4.384, 14.347, 5.859], [12.931, 11.794, 14.688], [12.874, 4.257, 3.815], [6.465, 4.709, 2.193], [6.701, 7.142, 7.398], [11.114, 13.792, 3.013], [13.826, 9.201, 12.338], [1.628, 2.584, 6.061], [12.585, 6.835, 7.028], [4.114, 3.314, 14.401], [6.85, 10.74, 13.178], [1.826, 1.931, 0.696], [5.26, 8.093, 11.524], [0.41, 13.559, 7.026], [10.686, 0.403, 13.65], [2.438, 10.095, 3.786], [4.32, 5.647, 10.47], [14.388, 1.851, 3.711], [15.075, 8.225, 0.863], [0.643, 5.735, 12.707], [10.851, 12.534, 11.445], [4.338, 7.261, 6.048], [6.294, 14.189, 10.126], [14.822, 14.083, 12.203], [9.169, 8.68, 9.755], [6.452, 11.574, 1.855], [2.85, 1.73, 11.37], [0.161, 4.305, 8.843], [11.635, 11.56, 7.226], [4.535, 12.218, 12.603], [2.122, 8.989, 14.36], [11.533, 7.728, 3.028], [7.483, 2.044, 0.161], [9.224, 2.192, 4.142], [13.226, 0.421, 14.633], [2.562, 6.973, 8.254], [2.397, 5.169, 3.502], [8.468, 12.08, 10.103], [9.509, 1.751, 9.95], [3.528, 12.475, 1.72], [10.523, 10.646, 13.48], [1.464, 13.176, 10.119], [7.057, 14.424, 3.009], [8.975, 7.569, 13.739], [7.623, 4.489, 6.648], [14.991, 9.843, 7.039], [0.373, 13.948, 4.194], [10.517, 4.592, 0.813]]}}, "run_times": ["melt and quench on a learned NEP in LAMMPS, and an anneal on PET-MAD-S 1.6, 6 runs (97 to 103 atoms): 1,032 to 1,193 s each on 4 vCPUs (AMD EPYC).", "r²SCAN+rVV10 relaxation in VASP, 6 runs (97 to 103 atoms): 824 to 4,047 s each on 16 vCPUs (AMD EPYC, Intel Xeon).", "a step, with no result, 4 runs: 77 to 9,850 s each on 16 vCPUs (AMD EPYC, Intel Xeon).", "r²SCAN+rVV10 elastic constants in VASP, 6 runs (97 to 103 atoms): 1,019 to 2,118 s each on 16 vCPUs (AMD EPYC).", "HSE06 levels in VASP, 4 runs (97 to 103 atoms): 180 to 286 s each on 16 vCPUs (AMD EPYC).", "r²SCAN optical spectrum in VASP, 4 runs (97 to 103 atoms): 369 to 1,272 s each on 16 vCPUs (AMD EPYC, Intel Xeon)."]}